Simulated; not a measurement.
{"formula": "Sr2AuGa7", "space_group": "P4mm", "property": "surface energy and work function", "of": {"face": "(1 0 0)", "terminations": ["SrAuGa3, with SrGa4 at 2.18 Å beneath it as cut", "SrGa4, with SrAuGa3 at 2.18 Å beneath it as cut"]}, "method": {"name": "r²SCAN on a slab", "program": "dft", "known_error": "In our r²SCAN tests, work functions were 0.2 eV too low on average and up to 0.7 (37 faces of 16 crystals), and five elements' mean surface energies within 21% of measurement; compounds' are untested."}, "notes": ["The surface stress is rough: in our test on one face of a metal, it went from 0.8 to 1.9 N/m with the mesh and the thickness.", "The cut breaks 20.8 Sr–Ga (3.33 to 3.54 Å), 14.6 Ga–Ga (2.62 to 3.09 Å), 4.2 Sr–Au (3.36 Å) and 2.1 Au–Ga (2.63 Å) bonds per nm², for the two new faces together.", "The slab's two sides differ, so its energy and stress are their means, and any pair of numbers is in the order of the terminations.", "The slab is bare and stoichiometric. A learned potential (PET-OMat) chose its cut and starting positions, from which r²SCAN relaxed it, with its middle held. A reconstruction may have been missed, and no other thickness was tried.", "The values leave out spin–orbit coupling."], "structure": {"cell": {"a": 4.364, "c": 11.019}, "sites": [["Sr", "1a", 0, 0, 0], ["Sr", "1b", 0.5, 0.5, 0.5017], ["Au", "1a", 0, 0, 0.3814], ["Ga", "1a", 0, 0, 0.6148], ["Ga", "1b", 0.5, 0.5, 0.113], ["Ga", "1b", 0.5, 0.5, 0.8831], ["Ga", "2c", 0.5, 0, 0.2485], ["Ga", "2c", 0.5, 0, 0.7507]], "relaxed_in": "r²SCAN", "starting_structure": "a guess, made by putting other elements into another crystal's structure, and relaxing or resizing it with learned potentials", "slab": {"atoms": 30, "thickness_A": 13.1, "surface_cell": {"a": 4.36, "b": 11.02, "gamma": 90.0}}}, "values": {"mean_surface_energy_J_per_m2": 0.81, "work_function_eV": [3.81, 3.75], "mean_tensile_surface_stress_averaged_over_directions_N_per_m": 1.8, "outer_atoms_move_out_from_slab_middle_A": [{"Sr": 0.02, "Au": -0.05, "Ga": 0.12}, {"Sr": -0.03, "Ga": 0.08}]}, "ground_state": {"method": "r²SCAN", "program": "dft", "energy_above_hull_meV_per_atom": 1, "magnetic_order": "none"}, "run_times": {"this_property": ["The learned potential PET-OMat, first guess at the structure, which DFT may not use (10 atoms): 8 s on 4 vCPUs (AMD EPYC).", "The learned potential PET-OMat, screening and relaxations of candidate slabs, 3 runs (at most 112 atoms): from 30 s (1 face) to 4.0 min (12 faces) on 16 vCPUs, summing to 5.0 min.", "r²SCAN relaxation in a fixed cell, 4 runs (cell with vacuum): from 14 s (10 atoms, 81 k-points, 5 steps) to 91 s (40 atoms, 18 k-points, 4 steps) on 16 vCPUs (Intel Xeon), summing to 3.7 min.", "r²SCAN single point, 7 runs: from 28 s (10 atoms, 1,014 k-points) to 2.4 min (10 atoms, 1,125 k-points) on 16 vCPUs (Intel Xeon), summing to 7.5 min.", "r²SCAN single point (10 atoms, 169 k-points, cell with vacuum): 39 s on 4 vCPUs (Intel Xeon).", "Together these used 4.4 vCPU-hours.", "These runs were for 4 cuts of its faces together."]}}